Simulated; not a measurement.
{"formula": "GaP", "space_group": "F-43m", "property": "sound speeds, the Debye temperature, and rough estimates of the thermal conductivity", "method": {"name": "Christoffel's equation for sound, starting from the crystal as relaxed in PBEsol", "program": "dft", "run_in": "PBEsol", "by_quantity": ["Debye temperature, longitudinal speed of sound, transverse speed of sound: PBEsol, from the elastic constants"], "in_general": "The elastic constants, from strained cells in the ground state's own method, give the speeds and the Debye temperature. Cahill's model gives the conductivity of a glass, and Slack's formula a rough one for the crystal, with no scattering calculated and the anharmonicity guessed from Poisson's ratio. In our test on 51 measured crystals, with r²SCAN's elastic constants, Slack's was typically off by a factor of 2.6, either way. The ground state's own program gives the stresses. Our own scripts fit the elastic constants to them, and apply the published formulas."}, "structure": {"cell": {"a": 5.439}, "sites": [["Ga", "4a", 0, 0, 0], ["P", "4c", 0.25, 0.25, 0.25]], "relaxed_in": "PBEsol", "starting_structure": "a measured one from the Crystallography Open Database"}, "values": {"longitudinal_sound_speed_of_a_polycrystal_in_km/s": 6.12, "shear_sound_speed_of_a_polycrystal_in_km/s": 3.58, "Debye_mean_of_the_sound_speeds_in_km/s": 3.94, "highest_sound_speed_in_any_direction_in_km/s": 6.49, "lowest_sound_speed_in_any_direction_in_km/s": 2.99, "acoustic_impedance_of_a_polycrystal_in_MRayl": 25.4, "Debye_temperature_from_the_elastic_constants_in_K": 431, "least_lattice_thermal_conductivity_at_300_K_by_Cahill's_model_in_W/(m_K)": 0.88, "lattice_thermal_conductivity_at_300_K_by_Slack's_formula_in_W/(m_K)": 34.9}, "notes_on_the_results": {"notes": ["Sound, from the elastic constants by the DFT code's PBEsol: in a polycrystal 6.12 km/s lengthwise and 3.58 in shear, from a bulk modulus of 84.9 GPa, a shear modulus of 53.1 GPa and a density of 4.16 g/cm³. Its acoustic impedance is 25.4 MRayl.", "The three waves' speeds in km/s are 5.69, 4.03 and 4.03 along a. Over all directions they range from 2.99 to 6.49.", "Debye temperature: 431 K, from a mean speed of 3.94 km/s, which is over the single crystal's directions and weights the slowest waves most.", "Cahill's model gives 0.88 W/(m K) at 300 K for the conductivity that its lattice would have as a glass, which is roughly the least that it could have.", "Slack's formula gives 35 W/(m K) at 300 K, for 2 atoms in the primitive cell and a Grüneisen parameter of 1.46, which is only guessed from Poisson's ratio, 0.24. No scattering of phonons was calculated."]}, "run_times": {"this_calculation": ["PBEsol relaxation in a fixed cell for the elastic constants, 2 runs (2 atoms, 432 k-points, 3 steps): 4 s each on 4 vCPUs (Intel Xeon)."]}}